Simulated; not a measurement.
{"formula": "VW4Cr3", "space_group": "P4/mmm", "property": "orbital make-up of the electronic states", "method": {"name": "r²SCAN, with Löwdin's projections of the states", "program": "our DFT code", "known_error": "In our tests on 61 crystals, our DFT code and VASP agreed within 0.05 eV on a centre and 1 point on a share nine times in ten, but another choice of orbitals often changes a share by 10 to 60% of itself, and typically moves a centre by 0.1 eV, or by 0.3 for an early metal's d and 0.7 for a metal's p."}, "notes": ["Our DFT code projects the states on free atoms' orbitals, made orthogonal by Löwdin's method, and our own script averages over energy, so counts and shares are approximate.", "A shell's centre is the mean energy of the middle 80% of its filled states, over all its element's atoms, and its marks are the means around their 10% and 90% points. Its count includes its share of the bonds, so a formally empty shell has one too.", "Energies are from the Fermi level, and states are counted down to −17 eV. A shell may have gaps between its marks, so its centre is a mean and needn't be a level. Weight in a distant band can pull a mark far out, and the centre too.", "Densities of states are of both spins, and are converged to about 5%, except beside narrow peaks and in dips. Those at the Fermi level are averaged over about 0.1 eV, so beside a steep edge they take in its tail.", "The rest of the states lies in shells that aren't named, such as most elements' outer s, or in no orbital, as between the atoms. Most metals' empty p shells aren't projected on, so their neighbours' counts and shares take in part of that weight.", "These states are calculated without spin–orbit coupling, which would split W 5d.", "The remaining notes are on the crystal's structure and ground state.", "r²SCAN puts the magnetic metals Cr, Fe and Co too low in energy beside many of their compounds, so one that has been made can seem unstable, most of all where that element is among its competing phases."], "values": {"filled_shells": {"V 3d": {"electrons_per_atom": 3.9, "centre_eV": -1.97, "lower_mark_eV": -4.2, "upper_mark_eV": -0.6}, "W 5d": {"electrons_per_atom": 4.9, "centre_eV": -2.92, "lower_mark_eV": -4.9, "upper_mark_eV": -1.2}, "Cr 3d": {"electrons_per_atom": 5.2, "centre_eV": -2.29, "lower_mark_eV": -4.5, "upper_mark_eV": -0.9}}, "states_at_the_fermi_level_per_eV_per_atom": 0.54, "mean_states_per_eV_per_atom_in_ranges_from_the_fermi_level": {"−1.5 to 0 eV": 0.94, "−0.3 to 0 eV": 0.4, "0 to 0.3 eV": 0.61, "0 to 1.5 eV": 0.88}, "shares_at_the_fermi_level_percent": {"Cr 3d": 40, "W 5d": 25, "V 3d": 22, "the rest": 12}, "states_at_the_fermi_level_per_eV_per_atom_of_its_element": {"V 3d": 0.97, "W 5d": 0.27, "Cr 3d": 0.58}}, "structure": {"cell": {"a": 3.022, "c": 12.132}, "sites": [["V", "1a", 0, 0, 0], ["W", "2h", 0.5, 0.5, 0.1285], ["W", "2h", 0.5, 0.5, 0.3762], ["Cr", "1b", 0, 0, 0.5], ["Cr", "2g", 0, 0, 0.2519]], "relaxed_in": "r²SCAN", "starting_structure": "a calculated one from the Alexandria database"}, "ground_state": {"method": "r²SCAN", "program": "our DFT code", "energy_above_hull_meV_per_atom": 132, "magnetic_order": "none"}, "notes_on_the_results": {"notes": ["Within 1.5 eV of the Fermi level the density of states, per eV and atom and averaged over about 0.1 eV, is highest (1.89) at the upper end of that range. Within 1.5 eV of the Fermi level it is lowest (0.35) at −0.25 eV."]}, "run_times": {"this_property": ["Our DFT code, r²SCAN single point with density of states (8 atoms, 432 k-points, 2,904-point k-mesh for the density of states): 27 s on 16 vCPUs (AMD EPYC)."]}}